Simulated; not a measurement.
{"formula": "Rb3KTh2Te6", "space_group": "C2/m", "property": "Bader charges", "method": {"name": "r²SCAN+rVV10, with Bader's analysis of the density", "program": "our DFT code", "known_error": "In our tests on over 100 crystals, our DFT code's and VASP's mean charges of an element differed by 0.01 e in the median, and by about 0.3 e at most, in perchlorates, where our DFT code's match a calculation with all the electrons."}, "notes": ["A Bader charge is not an oxidation state: in a salt it's usually smaller, and in an alloy it also counts how the atoms share the space.", "Our own script averages the atoms' charges, and gives any maximum of the density on a bond between two like atoms of a non-metal or metalloid to those atoms.", "The values leave out spin–orbit coupling.", "The remaining notes are on the crystal's structure and ground state.", "The gap in r²SCAN+rVV10 is typically 20 to 30% too narrow, by our tests.", "With spin–orbit coupling a gap in r²SCAN+rVV10 is usually too narrow, so it needn't be nearer the real one than the gap without."], "values": {"mean_charges_e": {"Rb": 0.79, "K": 0.78, "Th": 2.06, "Te": -1.21}, "mean_basin_volumes_Å3": {"Rb": 30.7, "K": 22.0, "Th": 24.8, "Te": 54.3}}, "structure": {"cell": {"a": 21.588, "b": 4.674, "c": 10.139, "beta": 106.63}, "sites": [["Rb", "2a", 0, 0, 0], ["Rb", "4i", 0.345, 0, 0.6682], ["K", "2c", 0, 0, 0.5], ["Th", "4i", 0.3358, 0, 0.171], ["Te", "4i", 0.173, 0, 0.6272], ["Te", "4i", 0.1783, 0, 0.0551], ["Te", "4i", 0.4793, 0, 0.2434]], "relaxed_in": "r²SCAN+rVV10", "starting_structure": "a calculated one from the Alexandria database"}, "ground_state": {"method": "r²SCAN+rVV10", "program": "our DFT code", "energy_above_hull_meV_per_atom": 26, "magnetic_order": "none"}, "run_times": {"this_property": ["Our DFT code, r²SCAN+rVV10 single point with Bader charges (12 atoms, 96 k-points): 23 s on 16 vCPUs (Intel Xeon)."]}}